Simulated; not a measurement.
{"formula": "AgAu5Sn6", "space_group": "C2/m", "property": "orbital make-up of the electronic states", "method": {"name": "r²SCAN, with Löwdin's projections of the states", "program": "our DFT code", "known_error": "In our tests on 61 crystals, our DFT code and VASP agreed within 0.05 eV on a centre and 1 point on a share nine times in ten, but another choice of orbitals often changes a share by 10 to 60% of itself, and typically moves a centre by 0.1 eV, or by 0.3 for an early metal's d and 0.7 for a metal's p."}, "notes": ["Our DFT code projects the states on free atoms' orbitals, made orthogonal by Löwdin's method, and our own script averages over energy, so counts and shares are approximate.", "A shell's centre is the mean energy of the middle 80% of its filled states, over all its element's atoms, and its marks are the means around their 10% and 90% points. Its count includes its share of the bonds, so a formally empty shell has one too.", "Energies are from the Fermi level, and states are counted down to −12 eV, or −17 for Sn 5s and Sn 5p. A shell may have gaps between its marks, so its centre is a mean and needn't be a level. Weight in a distant band can pull a mark far out, and the centre too.", "Densities of states are of both spins, and are converged to about 5%, except beside narrow peaks and in dips. Those at the Fermi level are averaged over about 0.1 eV, so beside a steep edge they take in its tail.", "The rest of the states lies in shells that aren't named, such as most elements' outer s, or in no orbital, as between the atoms. Most metals' empty p shells aren't projected on, so their neighbours' counts and shares take in part of that weight.", "These states are calculated without spin–orbit coupling, which would split Au 5d and Sn 5p."], "values": {"filled_shells": {"Ag 4d": {"electrons_per_atom": 9.8, "centre_eV": -4.9, "lower_mark_eV": -5.6, "upper_mark_eV": -4.0}, "Au 5d": {"electrons_per_atom": 9.6, "centre_eV": -4.91, "lower_mark_eV": -6.0, "upper_mark_eV": -3.6}, "Sn 5s": {"electrons_per_atom": 1.7, "centre_eV": -7.01, "lower_mark_eV": -9.7, "upper_mark_eV": -1.7}, "Sn 5p": {"electrons_per_atom": 2.6, "centre_eV": -3.44, "lower_mark_eV": -7.1, "upper_mark_eV": -0.5}}, "states_at_the_fermi_level_per_eV_per_atom": 0.38, "mean_states_per_eV_per_atom_in_ranges_from_the_fermi_level": {"−1.5 to 0 eV": 0.39, "−0.3 to 0 eV": 0.39, "0 to 0.3 eV": 0.41, "0 to 1.5 eV": 0.39}, "shares_at_the_fermi_level_percent": {"Sn 5p": 66, "Sn 5s": 10, "Au 5d": 9, "Ag 4d": 1, "the rest": 14}, "states_at_the_fermi_level_per_eV_per_atom_of_its_element": {"Ag 4d": 0.054, "Au 5d": 0.083, "Sn 5s": 0.074, "Sn 5p": 0.5}}, "structure": {"cell": {"a": 7.968, "b": 11.078, "c": 6.378, "beta": 105.56}, "sites": [["Ag", "2a", 0, 0, 0], ["Au", "2d", 0, 0.5, 0.5], ["Au", "4g", 0, 0.3178, 0], ["Au", "4h", 0, 0.1462, 0.5], ["Sn", "4i", 0.271, 0, 0.7706], ["Sn", "8j", 0.2364, 0.3268, 0.732]], "relaxed_in": "r²SCAN", "starting_structure": "a calculated one from the Alexandria database"}, "ground_state": {"method": "r²SCAN", "program": "our DFT code", "energy_above_hull_meV_per_atom": 81, "magnetic_order": "none"}, "notes_on_the_results": {"notes": ["Within 1.5 eV of the Fermi level the density of states, per eV and atom and averaged over about 0.1 eV, is highest (0.46) at −0.40 eV. Within 1.5 eV of the Fermi level it is lowest (0.36) at +1.15 eV."]}, "run_times": {"this_property": ["Our DFT code, r²SCAN single point with density of states (12 atoms, 6×6×6 k-mesh, 11×11×11 k-mesh for the density of states): 42 s on 16 vCPUs (AMD EPYC)."]}}